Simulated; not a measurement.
{"formula": "Fe5Ga2Al", "space_group": "I4/mmm", "property": "relaxed structure and formation energy", "method": {"name": "r²SCAN", "program": "dft", "known_error": "On magnetic metals in our tests, it missed measured formation enthalpies by 0.08 eV per atom and volumes by 2% on average. Its competing phases and elements may have used one too. Put on one zero, their energies agreed within 0.13 meV per atom in nine of ten, but about one magnetic run in fifty ended in another state."}, "notes": ["A learned potential took the relaxation's first steps, and DFT finished it. No distortion of lower symmetry was looked for, except any that an order of spins or orbitals brings, so the crystal may be unstable against one.", "The hull is built from a list of measured and predicted phases of these elements, in the same method. Most of those were relaxed by a learned potential and then loosely by DFT, which in a few left the potential's cell as it was.", "In our tests the cohesive energies of 22 transition metals missed by 0.4 eV per atom on average, and a compound carries its elements' errors in proportion.", "The states at the Fermi level are averaged over about 0.1 eV.", "A label such as Fe1 counts that element's sites, in the structure's order.", "The formation energy is relative to ferromagnetic bcc Fe, α-Ga and fcc Al.", "Our list of phases has no other structure of this formula, so none was compared.", "r²SCAN puts the magnetic metals Cr, Fe and Co too low in energy beside many of their compounds, so one that has been made can seem unstable, most of all where that element is among its competing phases. In our tests, the formation energies of CoSb, Co₂P, Zr₂Co, HfCo₂, FeGe, FeSi and Cr₃Si lay about 0.1 to 0.2 eV per atom above measured ones, but those of Pt's alloys with Cr or Fe (CrPt₃, FePt, FePt₃ and Fe₃Pt) lay about as far below.", "r²SCAN can give a metal moments that are too large, or that the real one lacks, and can choose the wrong order."], "caution": "Some of these results are doubtful; see the notes after them.", "values": {"formation_energy_eV_per_atom": -0.071, "energy_above_hull_meV_per_atom": 91, "cohesive_energy_eV_per_atom": 4.15, "band_gap_eV": 0.0, "states_at_fermi_level_per_eV_per_atom": 0.56, "unenhanced_sommerfeld_coefficient_mJ_per_K2_per_mol_of_atoms": 1.31, "density_g_per_cm3": 7.35, "volume_Å3_per_atom": 12.58, "magnetic_order": "ferromagnetic", "kind_of_order_is_decided_in_this_method": true, "net_moment_μB_per_formula_unit": 12.2, "dimensions_of_bonding": 3, "is_polar": false, "nearest_neighbours_Å": {"Fe–Ga": 2.53, "Fe–Al": 2.54, "Fe–Fe": 2.54}, "neighbours": {"Fe1": "8 Fe at 2.54 Å and 2 Ga at 2.61 Å", "Fe2": "4 Ga (2 at 2.53 and 2 at 2.59 Å), 4 Fe (2 at 2.54, 1 at 2.64 and 1 at 2.70 Å) and 2 Al at 2.54 Å", "Ga": "9 Fe (4 at 2.53, 4 at 2.59 and 1 at 2.61 Å) and 1 Al at 2.72 Å", "Al": "8 Fe at 2.54 Å and 2 Ga at 2.72 Å"}, "shortest_distances_of_other_pairs_Å": {"Ga–Ga": 3.07}, "lowest_mixture_of_other_formulas": [{"formula": "Fe4GaAl", "space_group": "C2/m", "share_of_atoms": 0.75, "formation_energy_eV_per_atom": -0.178, "structure_is_from": "Alexandria"}, {"formula": "Fe3Ga4", "space_group": "C2/m", "share_of_atoms": 0.194, "formation_energy_eV_per_atom": -0.113, "structure_is_from": "the Materials Project"}, {"formula": "Fe3Ga", "space_group": "Pm-3m", "share_of_atoms": 0.056, "formation_energy_eV_per_atom": -0.126, "structure_is_from": "the Materials Project"}], "energy_above_that_mixture_meV_per_atom": 91}, "structure": {"cell": {"a": 4.345, "c": 10.667}, "sites": [["Fe", "2a", 0, 0, 0], ["Fe", "8g", 0, 0.5, 0.1236], ["Ga", "4e", 0, 0, 0.2447], ["Al", "2b", 0, 0, 0.5]], "relaxed_in": "r²SCAN", "before_relaxation": {"source": "a calculated one from the Alexandria database", "space_group": "I4/mmm", "cell": {"a": 4.249, "c": 10.828}, "sites": [["Fe", "2a", 0, 0, 0], ["Fe", "8g", 0, 0.5, 0.1261], ["Ga", "4e", 0, 0, 0.2457], ["Al", "2b", 0, 0, 0.5]]}}, "notes_on_the_results": {"notes": ["In a separate calculation of its elastic constants at 0 K, a strain lowered the structure's energy, so it came out mechanically unstable. These values are for it undistorted."]}, "run_times": {"relaxation_and_ground_state": ["The learned potential PET-OMat, first guess at the structure, which DFT may not use (8 atoms): 13 s on 4 vCPUs (Intel Xeon).", "r²SCAN single point, 14 runs: from 6 s (8 atoms, 512 k-points, light settings) to 76 s (16 atoms, 256 k-points, spin-polarised, light settings) on 4 vCPUs, summing to 6.5 min.", "r²SCAN single point, 3 runs (16 atoms, spin-polarised): from 9 s to 16 s (both of those: 256 k-points, light settings) on 16 vCPUs, summing to 37 s.", "r²SCAN relaxation, 2 runs (8 atoms, spin-polarised): 24 s (400 k-points, 7 steps) and 24 s (864 k-points, 4 steps) on 4 vCPUs (Intel Xeon 6975P-C).", "r²SCAN relaxation, 4 runs (16 atoms, spin-polarised): from 9 s (196 k-points, 6 steps) to 1.9 min (200 k-points, 9 steps) on 16 vCPUs, summing to 2.6 min.", "r²SCAN relaxation (16 atoms, 200 k-points, spin-polarised, 16 steps): 8 s on one H100 GPU.", "r²SCAN single point with band energies (8 atoms, 864 k-points, bands at 199 k-points, spin-polarised): 21 s on 4 vCPUs (AMD EPYC 9R45).", "Together these used 83 vCPU-minutes and 8 s of an H100."]}}